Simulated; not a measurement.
{"formula": "Ba4TiN4", "space_group": "P-1", "property": "self-trapping of a carrier as a small polaron", "of": {"carrier": "hole"}, "method": {"name": "r²SCAN supercell at one k-point, searched from several distortions in PBEsol, with the carrier's self-interaction avoided by taking its energy from an orbital of the distorted, neutral cell and its forces from a run with a twentieth of it", "program": "VASP 6.6.1, with our DFT code for the permittivities", "known_error": "In 34 cases in oxides and halides, of which only three were free holes, it agreed with measurement on whether a carrier traps itself."}, "notes": ["The supercell has 54 atoms, and its images lie 10.7 Å apart. In that cell, at one mean-value k-point, away from Γ, VASP relaxed three starting distortions with PBEsol, in which none bound the hole, and then the likeliest of them with r²SCAN. In r²SCAN, at that k-point, the undistorted cell's highest filled orbital is 83% on N and 16% on Ba, counting only what lies within spheres about the atoms.", "A starting distortion around a single atom was calculated for N, and for no other element. A lower state may have been missed, since the starting structures covered three of the four sites of N.", "Only a few of the crystal's bonds and sites were distorted, so a trap elsewhere isn't ruled out.", "The remaining notes are on the crystal's structure and ground state.", "The gap in r²SCAN is typically 20 to 30% too narrow, by our tests."], "structure": {"cell": {"a": 6.716, "b": 6.79, "c": 9.646, "alpha": 72.2, "beta": 79.42, "gamma": 66}, "sites": [["Ba", "2i", 0.2114, 0.005, 0.0617], ["Ba", "2i", 0.2471, 0.7304, 0.4604], ["Ba", "2i", 0.2697, 0.0766, 0.6542], ["Ba", "2i", 0.2914, 0.5245, 0.8797], ["Ti", "2i", 0.2312, 0.3381, 0.2562], ["N", "2i", 0.035, 0.1746, 0.3177], ["N", "2i", 0.0755, 0.6388, 0.1373], ["N", "2i", 0.4004, 0.3141, 0.4113], ["N", "2i", 0.4591, 0.1807, 0.1267]], "relaxed_in": "r²SCAN", "starting_structure": "a calculated one from the Materials Project"}, "values": {"trapping_energy_eV": 0.0}, "ground_state": {"method": "r²SCAN", "program": "our DFT code", "energy_above_hull_meV_per_atom": 44, "magnetic_order": "none"}, "notes_on_the_results": {"notes": ["No self-trapped hole was found. From the likeliest starting structure it spread too far to count as localised in both functionals, even when the forces that it exerts on the atoms were artificially increased. So the trapping energy is given as 0. A large polaron, wider than the cell, isn't ruled out."]}, "run_times": {"this_property": ["Our DFT code, r²SCAN single point (18 atoms, 24 k-points): 18 s on 4 vCPUs (Intel Xeon).", "Our DFT code, r²SCAN DFPT Γ-point phonons, permittivity and Born charges with their ground state (18 atoms, 75 k-points, further k-points of its own for the field's response): 91 s on 16 vCPUs (AMD EPYC).", "pydefect, finite-size charge corrections, 3 runs: 3 to 5 s each on 4 vCPUs (Intel Xeon), summing to 13 s."]}}